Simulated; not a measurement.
{"series": "TiI4* + Al* → TiI3* + AlI* on γ-TiAl(110)", "what_changes": "the layer that covers the face", "about": "These values are gathered from the members' own records, and the series may have further members that aren't given here. A pair of members is compared in the methods that have both. The methods disagree on it if two put it in opposite orders, each by more than any stated margin, and it's otherwise too close to tell if one is within that margin. Signs are counted likewise. A percentage is null where the mean size is within the margin. Agreement between methods doesn't show that they're right.", "quantities": [{"quantity": "the top above the reactants, in eV", "methods_and_checks": ["Plane-wave PAW DFT. rev-vdW-DF2 made the structures and vibrations, from starts that learned potentials proposed, and r²SCAN+rVV10, optB88-vdW and RPBE are single points on those structures. optB88-vdW is close kin to rev-vdW-DF2, so their agreement shows little. RPBE has no dispersion, so it binds large fragments too weakly, to the slab and to each other. A star marks what is adsorbed. Energies are electronic, with no zero-point energy unless they say so. PET-MAD ran with D3 dispersion. A covered cell keeps its whole layer, and no barrier to getting through that is counted. Against 15 barriers of small molecules on Ru, Rh, Ir and NiAl, derived from measurements (three are those of functionals that match molecular beams, one of them RPBE), the mean absolute error was 0.41 eV (46% of the mean size) in rev-vdW-DF2, 0.50 (55%) in r²SCAN+rVV10, 0.35 (39%) in optB88-vdW and 0.16 (18%) in RPBE. On average rev-vdW-DF2 put the 7 from the gas 0.56 eV (77%) too low, the 5 splittings on the surface 0.29 eV (31%) too low and the 3 recombinations 0.28 eV (22%) too high. In rev-vdW-DF2, 29 differences between them of over 0.2 eV (0.87 on average) were 58% off, and 86% had the right sign. So rev-vdW-DF2 missed our pass mark (0.2 eV and 25%, with differences under 50% off and 85% right in sign). RPBE met it. Trends between faces are barely tested. No measured case had a halogen, a precursor or a large ligand, or was on Mo or a silicide. That check is of clean faces. Among spectators only two values were checked, water's binding among O on Ru and CO's barrier to burning among O on Rh (with 0.44 of a layer, against the measured 0.5), and the mean absolute error was 0.18 eV (20% of the mean size) in rev-vdW-DF2, 0.33 (37%) in r²SCAN+rVV10, 0.18 (21%) in optB88-vdW and 0.27 (30%) in RPBE. These are too few for a pass."], "members": [{"member": "none", "note": "The reactants are still whole on both sides of this saddle, so it only changes how they're bound.", "rev-vdW-DF2": 0.08, "r²SCAN+rVV10": 0.06, "optB88-vdW": 0.11, "RPBE": 0.2}, {"member": "Al*, 24 in the cell, or 17.5 a nm²", "note": "Its own record lists doubts.", "rev-vdW-DF2": 0.2, "r²SCAN+rVV10": 0.22, "optB88-vdW": 0.23, "RPBE": 0.25}], "agreement": {"margin": 0.05, "all methods but RPBE": {"on_each_member's_sign": {"agree": 2, "disagree": 0}, "on_each_pair's_order": {"agree": 1, "disagree": 0}}, "all methods": {"on_each_member's_sign": {"agree": 2, "disagree": 0}, "on_each_pair's_order": {"agree": 0, "disagree": 0, "too_close_to_tell": 1}}, "r²SCAN+rVV10 against rev-vdW-DF2": {"on_each_member's_sign": {"agree": 2, "disagree": 0}, "on_each_pair's_order": {"agree": 1, "disagree": 0}, "mean_difference": 0.0, "mean_absolute_difference_as_percent_of_the_mean_size": 14.3, "mean_absolute_difference_in_changes_between_members_as_percent_of_their_mean_size": 33.3}, "optB88-vdW against rev-vdW-DF2": {"on_each_member's_sign": {"agree": 2, "disagree": 0}, "on_each_pair's_order": {"agree": 1, "disagree": 0}, "mean_difference": 0.03, "mean_absolute_difference_as_percent_of_the_mean_size": 21.4, "mean_absolute_difference_in_changes_between_members_as_percent_of_their_mean_size": 0.0}, "RPBE against rev-vdW-DF2": {"on_each_member's_sign": {"agree": 2, "disagree": 0}, "on_each_pair's_order": {"agree": 0, "disagree": 0, "too_close_to_tell": 1}, "mean_difference": 0.085, "mean_absolute_difference_as_percent_of_the_mean_size": 60.7, "mean_absolute_difference_in_changes_between_members_as_percent_of_their_mean_size": 58.3}}}]}